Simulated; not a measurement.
{"formula": "AlV3O9", "space_group": "C2/c", "property": "point defect", "of": {"defect": "Mg on Al's site"}, "method": {"name": "r²SCAN supercell at one k-point, searched from several starting structures in PBEsol, corrected for its size, and set against HSE06's band edges", "program": "VASP 6.6.1, with our DFT code for the band edges and the permittivity, and pydefect 0.10.1 for the correction", "known_error": "Twenty-four acceptors' levels were 0.26 eV from measured ones on average, and mostly too deep, and localised holes were up to 0.8 eV too deep; formation energies were 0.5 eV off for Schottky and Frenkel pairs, nearly all in halides, and a like calculation of neutral oxygen vacancies was 0.8 eV off."}, "notes": ["Charges from +1 to −1 were calculated, in a supercell of 78 atoms whose images lie 9.8 Å apart. There, at one mean-value k-point, away from Γ, VASP relaxed ten defect structures with PBEsol, and then, with r²SCAN, the best at each charge that the defect held. A relaxation stops, often at its first step in the second functional, once it is predicted to gain under 4 meV more in the first or 8 meV in the second, and that gain is counted. One that runs out of steps may have up to 50 meV left. The size correction (after Kumagai and Oba) uses a static permittivity of 8.2 to 9.3 by axis.", "The remaining notes are on the crystal's structure and ground state.", "In our tests on thirteen oxides of pentavalent V, the gap in r²SCAN was from 13% narrower than the measured one to 30% wider, and more often wider."], "caution": "Some of these results are doubtful; see the notes after them.", "structure": {"cell": {"a": 13.834, "b": 6.854, "c": 9.838, "beta": 125.85}, "sites": [["Al", "4c", 0.25, 0.25, 0], ["V", "4e", 0, 0.4858, 0.25], ["V", "8f", 0.1248, 0.1031, 0.1823], ["O", "4a", 0, 0, 0], ["O", "8f", 0.0734, 0.3337, 0.1939], ["O", "8f", 0.1033, 0.3762, 0.9076], ["O", "8f", 0.1693, 0.0355, 0.8476], ["O", "8f", 0.2333, 0.1294, 0.1586]], "relaxed_in": "r²SCAN", "starting_structure": "a calculated one from the Alexandria database"}, "values": {"host_band_gap_eV": 3.9, "stable_charges": [1, 0, -1], "transition_levels": [{"charges": "+1/0", "above_valence_band_eV": null, "below_conduction_band_eV": null}, {"charges": "0/-1", "above_valence_band_eV": 0.85, "below_conduction_band_eV": 3.05, "kind": "hole localised at the defect"}], "formation_energy_with_fermi_level_at_valence_band_top_eV": {"+1": 1.51, "0": 2.15, "-1": 3.0}, "formation_energy_with_fermi_level_in_mid_gap_eV": 1.05, "growth_for_these_energies": {"favours_the_defect": "most", "chemical_potentials_from_elements_at_0_K_eV": {"Mg": -5.53, "Al": -6.83}, "in_equilibrium_with": ["the phases into which the crystal would decompose, in its place", "O₂ gas at 1000 K and 1 bar", "solid AlVO₄ from the Materials Project", "solid Mg₂V₂O₇ from the Materials Project"]}, "unpaired_electrons": {"+1": 0, "0": 1, "-1": 0}, "capture_of_a_carrier": {"charge_before": 0, "captures": "electron", "zero_phonon_line_eV": 3.05, "relaxation_energy_eV": 0.7, "mean_phonon_energy_meV": 90, "huang_rhys_factor": 7.8, "classical_barrier_to_nonradiative_capture_eV": 1.97, "emission_peak_if_radiative_eV": 2.35, "emission_width_at_300_K_eV": 0.61}}, "ground_state": {"method": "r²SCAN", "program": "our DFT code", "energy_above_hull_meV_per_atom": 7, "magnetic_order": "none"}, "notes_on_the_results": {"notes": ["Aligned by the mean electrostatic potential, HSE06's valence-band top lies 0.72 eV below r²SCAN's, and its conduction-band bottom 0.48 eV above r²SCAN's, whose gap is 2.70 eV with the supercell's settings. Unless it is said below, a deep level stays put while those edges move, so its depth changes by that edge's shift.", "The level (+1/0) isn't settled, since if the localised hole comes out too deep, it comes out too near the valence band. The crossing (+1/−1) doesn't depend on that, and lies 0.74 eV above the valence-band top. At the level (0/−1) the hole is localised on a pair of O that were 2.73 Å apart. Its energy is taken from the orbital that it empties, in the distorted cell with that orbital filled, since r²SCAN would spread it out, and moves with the valence-band top from r²SCAN to HSE06.", "At a charge of −1, it has 6 O at 2.03 to 2.08 Å, where Al had 6 O at 1.88 to 1.92 Å. At a charge of +1, it has 6 O at 1.94 to 2.33 Å, where Al had 6 O at 1.88 to 1.92 Å, and lies 0.5 Å off the site, and one O atom has moved 1.0 Å off its site, and two O have formed a bond of 1.43 Å. At a charge of 0 the defect has the localised hole. It is shared by two O, which close from 2.73 to 2.59 Å and hold 43% and 37% of its orbital.", "These energies put the crystal 7 meV per atom above its competing phases of other formulas, which is within the functional's error, so it is taken as level with them, which narrows the chemical potentials' range or fixes them.", "At a charge of 0 the defect can capture an electron from the conduction-band bottom, which frees 3.05 eV. The atoms then move, by 1.5 amu^½ Å in mass-weighted distance, and give 0.70 eV to phonons, so the emission peaks at 2.35 eV. Of that relaxation, 0.24 eV is the correction for the cell's size, mostly for the ions' polarisation beyond it. The motion and its forces are only those within the cell. By the forces that set off that motion, the phonons' mean energy is 90 meV, and so the Huang–Rhys factor is 7.8. That makes the band 0.59 eV wide at half its height in the cold, and 0.61 eV at 300 K. The two states' parabolas cross 2.0 eV up, which is the classical barrier to capture without light. Any error in HSE06's gap passes into these energies. Stiff modes rule the phonons' mean energy, so the Huang–Rhys factor is a lower bound. The electron is taken from its band's edge, though by this method it first traps itself in this crystal, by 0.41 eV, which would lower the zero-phonon line by as much. In our tests in GaN, this method's emission peaks were 0.15 to 0.9 eV too low.", "By this method a hole also traps itself in the perfect crystal, by 0.43 eV, so no more than the rest of its depth binds it to the defect.", "These numbers aren't settled, and are only for information. Counted from the valence-band top, the runs put the level (+1/0) at 0.64 eV.", "O₂ is taken as no richer than at 1000 K and 1 bar, and all else is at 0 K. With the Fermi level less than 0.90 eV below the conduction-band bottom its energy is below zero, so it would form until it had pushed the Fermi level back.", "The charge 0 is stable by only 0.10 eV, which is within this method's error, so it may not be stable at all. This Mg has no valence electron left to give once the defect's charge is −1, so at +1 the further holes are on the host's atoms. Only the nearest neighbours are listed, so longer bonds may be left out. In such a compound of V, HSE06's gap may be too wide as well as too narrow, and the levels' depths err with it. The edges' error also passes into the formation energies of charged states, and of those with a shallow or localised carrier."]}, "run_times": {"this_property": ["Our DFT code, r²SCAN single point (26 atoms, 30 k-points): 6 s on 4 vCPUs (AMD EPYC 9R45).", "Our DFT code, HSE06 single point with band energies (26 atoms, 30 k-points, bands at 2 k-points): 2.6 min on 16 vCPUs (AMD EPYC).", "Our DFT code, r²SCAN single point with band energies (26 atoms, 60 k-points, bands at 4 k-points): 9 s on 16 vCPUs (AMD EPYC).", "Our DFT code, r²SCAN DFPT Γ-point phonons, permittivity and Born charges with their ground state (26 atoms, 45 k-points, further k-points of its own for the field's response): 61 s on 16 vCPUs (AMD EPYC).", "pydefect, finite-size charge corrections, 16 runs: 1 to 4 s each on 4 vCPUs, summing to 43 s.", "Its runs, timed or not, include those on the perfect crystal, and any on an element, but not those behind its hull of competing phases."]}}